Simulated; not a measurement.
{"formula": "La2GaN3", "space_group": "C2/c", "property": "Bader charges", "method": {"name": "r²SCAN, with Bader's analysis of the density", "program": "our DFT code", "known_error": "In our tests on over 100 crystals, our DFT code's and VASP's mean charges of an element differed by 0.01 e in the median, and by about 0.3 e at most, in perchlorates, where our DFT code's match a calculation with all the electrons."}, "notes": ["A Bader charge is not an oxidation state: in a salt it's usually smaller, and in an alloy it also counts how the atoms share the space.", "Our own script averages the atoms' charges, and gives any maximum of the density on a bond between two like atoms of a non-metal or metalloid to those atoms.", "The remaining notes are on the crystal's structure and ground state.", "The gap in r²SCAN is typically 20 to 30% too narrow, by our tests."], "structure": {"cell": {"a": 5.714, "b": 10.932, "c": 11.993, "beta": 93.49}, "sites": [["La", "8f", 0.2392, 0.1053, 0.4251], ["La", "8f", 0.2395, 0.2068, 0.8491], ["Ga", "8f", 0.2309, 0.4985, 0.3373], ["N", "4e", 0, 0.5983, 0.25], ["N", "4e", 0, 0.9926, 0.25], ["N", "8f", 0.1741, 0.3229, 0.3703], ["N", "8f", 0.2178, 0.1005, 0.0286]], "relaxed_in": "r²SCAN", "starting_structure": "a calculated one from the Materials Project"}, "values": {"mean_charges_e": {"La": 1.87, "Ga": 1.48, "N": -1.74}, "mean_basin_volumes_Å3": {"La": 19.2, "Ga": 9.5, "N": 15.2}}, "ground_state": {"method": "r²SCAN", "program": "our DFT code", "energy_above_hull_meV_per_atom": 0, "magnetic_order": "none"}, "run_times": {"this_property": ["Our DFT code, r²SCAN single point with Bader charges (24 atoms, 120 k-points): 15 s on 16 vCPUs (AMD EPYC)."]}}